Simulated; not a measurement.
{"formula": "Cu(AsF6)2", "space_group": "P-1", "property": "electric field gradients and quadrupole couplings", "method": {"name": "r²SCAN+U+rVV10 (U = 3 eV on Cu)", "program": "dft", "known_error": "In our tests on 74 crystals, none a known magnet or with a U, 83 quadrupole couplings lay typically 10% from the measured ones, but small ones can be far off, and in four salts with nearly degenerate d orbitals Fe's Mössbauer splittings were mostly 1.6 to 3 times too large."}, "notes": ["The gradients are for atoms at rest. Vzz is the tensor's principal value of largest size. A coupling is the size of eQVzz/h, for the isotope's tabulated quadrupole moment Q (Stone, IAEA, INDC(NDS)-0833, 2021). A site's number counts its element's sites in the structure's order.", "The gradients are those of the magnetic state, whose order, uneven filling of the orbitals or slight distortion can give a site a gradient or an asymmetry that the structure's symmetry forbids. Where it makes a site's atoms differ, the largest is given. An NQR line leaves out the hyperfine field of that order, which would split it.", "The remaining notes are on the crystal's structure and ground state.", "In our tests on five chlorides and bromides, the gap in r²SCAN with a U was up to 1.5 eV too narrow. We have tested no fluoride, whose gap may be several eV too narrow.", "r²SCAN+U+rVV10 can choose the wrong magnetic order, or give one to a crystal that really has none."], "caution": "The crystal's structure or ground state is in some doubt; see the notes after the results.", "structure": {"cell": {"a": 4.791, "b": 5.089, "c": 8.314, "alpha": 74.7, "beta": 89.18, "gamma": 64.36}, "sites": [["Cu", "1a", 0, 0, 0], ["As", "2i", 0.2341, 0.5079, 0.7373], ["F", "2i", 0.1572, 0.2773, 0.2796], ["F", "2i", 0.1998, 0.2576, 0.9379], ["F", "2i", 0.207, 0.265, 0.6401], ["F", "2i", 0.2775, 0.7198, 0.8699], ["F", "2i", 0.2942, 0.7353, 0.5674], ["F", "2i", 0.3632, 0.7236, 0.2072]], "relaxed_in": "r²SCAN+U+rVV10 (U = 3 eV on Cu)", "starting_structure": "a guess, made by putting other elements into another crystal's structure, and relaxing or resizing it with learned potentials"}, "values": {"sites": {"Cu": {"Vzz_1e21_V_per_m2": 27.3, "asymmetry": 0.63, "Vzz_axis": "towards a neighbouring F", "isotope": "63Cu", "quadrupole_coupling_size_MHz": 145, "highest_NQR_line_MHz": 77.2}, "As": {"Vzz_1e21_V_per_m2": 4.09, "asymmetry": 0.38, "isotope": "75As", "quadrupole_coupling_size_MHz": 30.7, "highest_NQR_line_MHz": 15.7}, "F1": {"Vzz_1e21_V_per_m2": 21.7, "asymmetry": 0.02}, "F2": {"Vzz_1e21_V_per_m2": 18.1, "asymmetry": 0.35}, "F3": {"Vzz_1e21_V_per_m2": 21.6, "asymmetry": 0.04}, "F4": {"Vzz_1e21_V_per_m2": 19.5, "asymmetry": 0.21}, "F5": {"Vzz_1e21_V_per_m2": 22.1, "asymmetry": 0.01}, "F6": {"Vzz_1e21_V_per_m2": 21.1, "asymmetry": 0.13}}}, "ground_state": {"method": "r²SCAN+U+rVV10", "program": "dft", "energy_above_hull_meV_per_atom": 0, "magnetic_order": "antiferromagnetic", "kind_of_order_is_decided_in_this_method": false}, "notes_on_the_results": {"notes": ["By Löwdin's projections, Cu's d orbitals hold 9.11 electrons, and dxy + dx²−y² − (dxz + dyz)/2 − dz² is +0.77, with z along the axis of Vzz. These counts move charge from anions to cations, so they compare only between sites with like neighbours, and to about 0.03 electron. A positive imbalance makes Vzz more positive, but uneven p orbitals, which aren't counted, often outweigh it.", "The remaining notes are on the crystal's structure and ground state.", "The magnetic order is undecided, since the lowest states are too close to rank with confidence.", "The gap depends on the order: in r²SCAN+U+rVV10 and on the same k-points, another state, with a net moment of 1.0 μB per formula unit, has a gap that is 0.16 eV narrower.", "The electrons with a U may settle in several states, and this is the lowest that a search found in this cell."]}, "run_times": {"this_property": ["r²SCAN+U+rVV10 single point with electric field gradients (30 atoms, 128 k-points, spin-polarised): 1.8 min on 16 vCPUs (AMD EPYC).", "r²SCAN+U+rVV10 single point (30 atoms, 128 k-points, spin-polarised): 1.9 min on 16 vCPUs (AMD EPYC).", "Together these used 60 vCPU-minutes."]}}